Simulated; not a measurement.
{"material": "La₃In on 3C-SiC(001)", "family": "contacts to silicon carbide", "design": {"semiconductor": "3C-SiC", "face": "(001)", "contact": "La3In"}, "name": "La₃In on 3C-SiC(001)", "semiconductor": "3C-SiC", "semiconductor_face": "(001)", "contact": "La3In", "contact_structure": "relaxed from COD 1538828", "contact_space_group": "Pm-3m", "spin": "none, so any magnetic order is left out", "terminating_element": null, "segregated_element": null, "method": "Periodic cells of alternating semiconductor and contact, each with two interfaces and its own orientation of the contact, which takes the strain. The learned potential PET-MAD chose each cell's endings and arrangement. Our DFT code then relaxed all but the semiconductor's middle in r²SCAN (PAW, 480 eV). A barrier joins r²SCAN's Fermi level to the bulk's HSE06 band edges through the electrostatic potential in that middle, with spin–orbit coupling in the valence edge. It and the interface energy are means of the cell's two interfaces. The interface energy is against the bulk semiconductor and the strained contact, whose strain energy is the learned potential's, at the chemical potentials given, which are in the middle of any range that is left free, and against the pure element for any added atoms. That with no reservoir has each cell at the potentials that favour it least, of those that the two crystals allow. A relaxation has settled once its forces are under 0.12 eV/Å and the next step promises under 0.03 eV, or once they are under 0.35 eV/Å and two steps have gained under 0.03 eV.", "check_against_measurements": {"summary": "This method failed its comparison with measurements on such contacts. Against 8 published barriers of cleanly laid or reacted contacts on bare 6H-SiC, it was 0.39 eV off (root mean square), and 0.18 eV too high on average. Seven more, on oxygen-covered 3C-SiC, were 0.71 eV too low. Over all 15, the difference between two contacts was 0.51 eV off, which is worse than the 0.41 eV of predicting none, and had the right sign in only 12 of 23 pairs that differ by 0.2 eV or more. Most compounds, and interface energies, are unchecked. The calculated gaps are 0.11 to 0.14 eV under the measured ones in Hara's thesis (Kyoto University). So these values are this method's, and aren't known to be a real contact's.", "properties": {}}, "notes": ["with one cell, the barrier is that of the arrangement found, and another search could give a different one", "every interface is clean and at 0 K; the search lets the outer 3 to 4 Å of each crystal mix, which for a reactive metal can take up most or all of the contact, as that may be only 11 Å thick", "the search is short and can miss the lowest arrangement, and the barriers have no image lowering or band bending", "the k-mesh is shifted to leave out the zone's centre, so states at a band's very edge aren't sampled; a negative barrier means that the Fermi level lies in the band, and its size is rough", "VASP supplied the band edges' small steps from the k-mesh to the true extrema, and the spin–orbit shift"], "electron_barrier_eV": 0.43, "hole_barrier_eV": 1.79, "hse06_band_gap_eV": 2.22, "interface_energy_J_per_m2": 1.19, "interface_energy_with_no_reservoir_J_per_m2": 1.67, "values_are": "means over the cells", "cells_without_a_result": 0, "barrier_standard_error_eV": 0.27, "barrier_standard_error_is": "from the 0.27 eV by which such a contact's cells usually scatter", "chemical_potentials_against_the_elements_eV": {"Si": -0.36, "C": -0.36, "La": -0.26, "In": -0.79}, "cells": [{"contact_face": "(100)", "contact_strains_percent": [-4.1, -4.1], "area_angstrom2": 47.4, "formula": "C45In6La22Si50", "electron_barrier_eV": 0.43, "hole_barrier_eV": 1.79, "interface_energy_J_per_m2": 1.19, "k_mesh": [4, 4, 1], "largest_force_eV_per_angstrom": 0.071, "relaxation_settled": true, "thickest_mixed_layer_angstrom": 0.0, "contact_atoms": 28, "contact_atoms_over_3.6_angstrom_from_the_semiconductors": 20, "structure_from_the_learned_potential": {"lattice_angstrom": [[3.079, 6.157, 0.0], [-6.157, 3.079, 0.0], [-3.384, 0.315, 40.514]], "species": ["In", "In", "La", "La", "La", "La", "La", "La", "Si", "Si", "Si", "Si", "Si", "C", "C", "C", "C", "C", "Si", "Si", "Si", "Si", "Si", "C", "C", "C", "C", "C", "Si", "Si", "Si", "Si", "Si", "C", "C", "C", "C", "C", "Si", "Si", "Si", "Si", "Si", "C", "C", "C", "C", "C", "Si", "Si", "Si", "Si", "Si", "C", "C", "C", "C", "C", "Si", "Si", "Si", "Si", "Si", "C", "C", "C", "C", "C", "Si", "Si", "Si", "Si", "Si", "C", "C", "C", "C", "C", "Si", "Si", "Si", "Si", "Si", "C", "C", "C", "C", "C", "Si", "Si", "Si", "Si", "Si", "C", "C", "C", "C", "C", "Si", "Si", "Si", "Si", "Si", "La", "La", "La", "La", "La", "In", "La", "In", "La", "La", "La", "La", "In", "In", "La", "La", "La", "La", "La", "La"], "cartesian_positions_angstrom": [[-0.068, 5.856, -15.536], [-4.593, 4.302, -15.451], [-3.188, 7.423, -15.526], [-1.439, 2.769, -15.456], [-3.239, 2.008, -13.132], [-2.749, 5.74, -12.805], [0.07, 3.574, -12.802], [-0.138, 0.088, -12.33], [-4.373, 4.665, -10.388], [-1.83, 1.605, -10.349], [-1.285, 7.68, -10.349], [1.334, 4.562, -10.332], [-1.549, 4.597, -10.302], [1.544, 6.16, -9.322], [-4.621, 3.102, -9.31], [-4.615, 6.144, -9.232], [-1.532, 6.165, -9.242], [-1.556, 3.074, -9.204], [0.002, 0.011, -8.215], [0.006, 6.151, -8.168], [-0.005, 3.055, -8.155], [-3.071, 6.18, -8.16], [-3.094, 3.096, -8.148], [-3.078, 7.722, -7.097], [-0.003, 1.521, -7.086], [0.007, 4.613, -7.085], [-0.005, 7.697, -7.084], [-3.085, 4.634, -7.075], [-1.542, 1.536, -5.991], [1.543, 4.623, -5.992], [-1.543, 7.701, -5.991], [-1.538, 4.62, -5.989], [-4.622, 4.619, -5.986], [-4.617, 3.08, -4.899], [1.539, 3.082, -4.903], [1.538, 6.158, -4.9], [-1.538, 3.078, -4.904], [-1.541, 6.161, -4.903], [0.0, 6.157, -3.81], [-3.079, 3.079, -3.81], [-3.079, 6.157, -3.81], [0.0, 0.0, -3.81], [0.0, 3.079, -3.81], [-3.079, 1.539, -2.721], [-3.079, 4.618, -2.721], [-3.079, 7.696, -2.721], [0.0, 1.539, -2.721], [0.0, 4.618, -2.721], [1.539, 4.618, -1.633], [-1.539, 1.539, -1.633], [-1.539, 4.618, -1.633], [-1.539, 7.696, -1.633], [-4.618, 4.618, -1.633], [1.539, 6.157, -0.544], [-1.539, 3.079, -0.544], [-1.539, 6.157, -0.544], [-4.618, 3.079, -0.544], [1.539, 3.079, -0.544], [-3.079, 6.157, 0.544], [0.0, 0.0, 0.544], [0.0, 3.079, 0.544], [0.0, 6.157, 0.544], [-3.079, 3.079, 0.544], [-3.079, 7.696, 1.633], [0.0, 1.539, 1.633], [0.0, 4.618, 1.633], [-3.079, 1.539, 1.633], [-3.079, 4.618, 1.633], [-1.539, 4.618, 2.721], [-1.539, 7.696, 2.721], [-4.618, 4.618, 2.721], [1.539, 4.618, 2.721], [-1.539, 1.539, 2.721], [-1.539, 6.157, 3.81], [-4.618, 3.079, 3.81], [1.539, 3.079, 3.81], [1.539, 6.157, 3.81], [-1.539, 3.079, 3.81], [0.002, 3.079, 4.899], [0.003, 6.149, 4.9], [-3.078, 3.074, 4.898], [-3.08, 6.159, 4.896], [-0.004, -0.001, 4.899], [-3.065, 4.621, 5.983], [-0.003, 1.54, 5.99], [-0.009, 7.684, 5.992], [-3.1, 7.696, 5.995], [0.023, 4.613, 6.005], [-1.519, 4.606, 7.068], [-4.605, 4.628, 7.057], [-1.566, 7.695, 7.064], [-1.549, 1.528, 7.075], [1.547, 4.612, 7.125], [-4.629, 3.089, 8.111], [-1.536, 3.066, 8.147], [-1.555, 6.149, 8.142], [1.536, 6.146, 8.232], [-4.6, 6.156, 8.222], [-3.101, 3.087, 9.204], [-0.057, 6.369, 9.237], [-0.024, 2.81, 9.253], [0.062, 0.29, 9.255], [-3.033, 5.894, 9.293], [1.623, 4.742, 11.233], [-1.074, 7.618, 11.704], [-1.972, 4.274, 11.729], [0.45, 1.702, 12.053], [-4.942, 2.968, 14.366], [-3.419, 6.125, 14.364], [-0.309, 4.722, 14.452], [-1.863, 1.598, 14.435], [2.451, 5.452, 17.118], [-3.12, 3.817, 17.172], [-0.885, 6.551, 17.081], [0.285, 2.685, 16.92], [-3.397, 6.17, 19.745], [-1.868, 1.561, 19.69], [-4.971, 3.111, 19.722], [-0.292, 4.612, 19.704], [1.6, 5.287, 22.514], [-2.212, 4.022, 22.368], [-1.201, 7.387, 22.257], [0.515, 1.849, 22.291]]}, "structure_relaxed_in_r2scan": {"lattice_angstrom": [[3.079, 6.157, 0.0], [-6.157, 3.079, 0.0], [-3.471, 0.261, 40.534]], "species": ["In", "In", "La", "La", "La", "La", "La", "La", "Si", "Si", "Si", "Si", "Si", "C", "C", "C", "C", "C", "Si", "Si", "Si", "Si", "Si", "C", "C", "C", "C", "C", "Si", "Si", "Si", "Si", "Si", "C", "C", "C", "C", "C", "Si", "Si", "Si", "Si", "Si", "C", "C", "C", "C", "C", "Si", "Si", "Si", "Si", "Si", "C", "C", "C", "C", "C", "Si", "Si", "Si", "Si", "Si", "C", "C", "C", "C", "C", "Si", "Si", "Si", "Si", "Si", "C", "C", "C", "C", "C", "Si", "Si", "Si", "Si", "Si", "C", "C", "C", "C", "C", "Si", "Si", "Si", "Si", "Si", "C", "C", "C", "C", "C", "Si", "Si", "Si", "Si", "Si", "La", "La", "La", "La", "La", "In", "La", "In", "La", "La", "La", "La", "In", "In", "La", "La", "La", "La", "La", "La"], "cartesian_positions_angstrom": [[-0.026, 5.802, -15.613], [-4.572, 4.248, -15.506], [-3.146, 7.391, -15.527], [-1.432, 2.691, -15.513], [-3.198, 1.935, -13.16], [-2.624, 5.527, -12.926], [0.126, 3.636, -12.829], [-0.249, 0.021, -12.346], [-4.339, 4.645, -10.411], [-1.811, 1.604, -10.35], [-1.321, 7.666, -10.368], [1.346, 4.564, -10.323], [-1.581, 4.585, -10.306], [1.54, 6.158, -9.309], [-4.603, 3.088, -9.305], [-4.614, 6.134, -9.243], [-1.527, 6.156, -9.236], [-1.558, 3.066, -9.195], [0.009, 0.008, -8.215], [0.003, 6.148, -8.164], [-0.001, 3.046, -8.161], [-3.068, 6.174, -8.166], [-3.092, 3.084, -8.141], [-3.075, 7.713, -7.094], [-0.001, 1.519, -7.081], [0.01, 4.605, -7.082], [-0.002, 7.688, -7.072], [-3.083, 4.629, -7.072], [-1.538, 1.533, -5.987], [1.545, 4.62, -5.993], [-1.542, 7.697, -5.989], [-1.536, 4.618, -5.99], [-4.62, 4.617, -5.987], [-4.617, 3.078, -4.899], [1.539, 3.08, -4.901], [1.538, 6.154, -4.898], [-1.538, 3.076, -4.902], [-1.541, 6.157, -4.9], [0.0, 6.157, -3.81], [-3.079, 3.079, -3.81], [-3.079, 6.157, -3.81], [0.0, 0.0, -3.81], [0.0, 3.079, -3.81], [-3.079, 1.539, -2.721], [-3.079, 4.618, -2.721], [-3.079, 7.696, -2.721], [0.0, 1.539, -2.721], [0.0, 4.618, -2.721], [1.539, 4.618, -1.633], [-1.539, 1.539, -1.633], [-1.539, 4.618, -1.633], [-1.539, 7.696, -1.633], [-4.618, 4.618, -1.633], [1.539, 6.157, -0.544], [-1.539, 3.079, -0.544], [-1.539, 6.157, -0.544], [-4.618, 3.079, -0.544], [1.539, 3.079, -0.544], [-3.079, 6.157, 0.544], [0.0, 0.0, 0.544], [0.0, 3.079, 0.544], [0.0, 6.157, 0.544], [-3.079, 3.079, 0.544], [-3.079, 7.696, 1.633], [0.0, 1.539, 1.633], [0.0, 4.618, 1.633], [-3.079, 1.539, 1.633], [-3.079, 4.618, 1.633], [-1.539, 4.618, 2.721], [-1.539, 7.696, 2.721], [-4.618, 4.618, 2.721], [1.539, 4.618, 2.721], [-1.539, 1.539, 2.721], [-1.539, 6.157, 3.81], [-4.618, 3.079, 3.81], [1.539, 3.079, 3.81], [1.539, 6.157, 3.81], [-1.539, 3.079, 3.81], [0.001, 3.083, 4.899], [0.002, 6.152, 4.902], [-3.078, 3.074, 4.9], [-3.079, 6.16, 4.897], [-0.004, 0.001, 4.898], [-3.066, 4.622, 5.981], [-0.007, 1.544, 5.984], [-0.012, 7.686, 5.993], [-3.097, 7.699, 5.99], [0.016, 4.616, 6.004], [-1.523, 4.608, 7.077], [-4.61, 4.632, 7.052], [-1.571, 7.699, 7.07], [-1.548, 1.537, 7.075], [1.548, 4.611, 7.124], [-4.63, 3.099, 8.106], [-1.538, 3.068, 8.146], [-1.56, 6.155, 8.154], [1.541, 6.158, 8.22], [-4.607, 6.144, 8.214], [-3.11, 3.122, 9.215], [-0.053, 6.356, 9.234], [-0.029, 2.86, 9.276], [0.065, 0.274, 9.26], [-3.051, 5.877, 9.32], [1.562, 4.864, 11.253], [-0.976, 7.585, 11.738], [-2.166, 4.163, 11.837], [0.388, 1.67, 12.069], [-5.0, 2.999, 14.428], [-3.451, 6.139, 14.412], [-0.315, 4.707, 14.43], [-1.893, 1.592, 14.53], [2.417, 5.474, 17.184], [-3.066, 3.706, 17.176], [-0.904, 6.487, 17.087], [0.333, 2.732, 16.952], [-3.384, 6.12, 19.729], [-1.859, 1.512, 19.716], [-4.944, 3.057, 19.735], [-0.282, 4.57, 19.714], [1.527, 5.221, 22.511], [-2.214, 3.937, 22.355], [-1.22, 7.308, 22.237], [0.546, 1.834, 22.28]]}}], "notes_on_the_results": {"notes": ["the search could add or remove atoms at the chemical potentials given, as if from a reservoir, and the interface energy includes what that gained; had the two crystals been their only source, with pure elements left over, the same cells would give 1.67 J/m², or less if those elements reacted in turn"]}, "run_times": ["structure search with the learned potential PET-MAD (123 atoms): 713 s on 16 vCPUs (AMD EPYC).", "r²SCAN relaxation in our DFT code (123 atoms): 139 s on 16 vCPUs (AMD EPYC).", "r²SCAN single point in our DFT code (123 atoms): 191 s on 16 vCPUs (AMD EPYC)."]}